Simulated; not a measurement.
{"series": "Rh(Me-amd)(CO)* → Rh(Me-amd)* + CO* (Me-amd is N,N'-dimethylacetamidinate, C4H9N2) on MnP-type RhSi(011)", "what_changes": "the layer that covers the face", "about": "These values are gathered from the members' own records, and the series may have further members that aren't given here. A pair of members is compared in the methods that have both. The methods disagree on it if two put it in opposite orders, each by more than any stated margin, and it's otherwise too close to tell if one is within that margin. Signs are counted likewise. A percentage is null where the mean size is within the margin. Agreement between methods doesn't show that they're right.", "quantities": [{"quantity": "the top above the reactants, in eV", "methods_and_checks": ["Plane-wave PAW DFT. rev-vdW-DF2 made the structures and vibrations, from starts that learned potentials proposed, and r²SCAN+rVV10, optB88-vdW and RPBE are single points on those structures. optB88-vdW is close kin to rev-vdW-DF2, so their agreement shows little. RPBE has no dispersion, so it binds large fragments too weakly, to the slab and to each other. A star marks what is adsorbed. Energies are electronic, with no zero-point energy unless they say so. PET-MAD ran with D3 dispersion. A covered cell keeps its whole layer, and no barrier to getting through that is counted. Against 15 barriers of small molecules on Ru, Rh, Ir and NiAl, derived from measurements (three are those of functionals that match molecular beams, one of them RPBE), the mean absolute error was 0.41 eV (46% of the mean size) in rev-vdW-DF2, 0.50 (55%) in r²SCAN+rVV10, 0.35 (39%) in optB88-vdW and 0.16 (18%) in RPBE. On average rev-vdW-DF2 put the 7 from the gas 0.56 eV (77%) too low, the 5 splittings on the surface 0.29 eV (31%) too low and the 3 recombinations 0.28 eV (22%) too high. In rev-vdW-DF2, 29 differences between them of over 0.2 eV (0.87 on average) were 58% off, and 86% had the right sign. So rev-vdW-DF2 missed our pass mark (0.2 eV and 25%, with differences under 50% off and 85% right in sign). RPBE met it. Trends between faces are barely tested. No measured case had a halogen, a precursor or a large ligand, or was on Mo or a silicide. That check is of clean faces. Among spectators only two values were checked, water's binding among O on Ru and CO's barrier to burning among O on Rh (with 0.44 of a layer, against the measured 0.5), and the mean absolute error was 0.18 eV (20% of the mean size) in rev-vdW-DF2, 0.33 (37%) in r²SCAN+rVV10, 0.18 (21%) in optB88-vdW and 0.27 (30%) in RPBE. These are too few for a pass."], "members": [{"member": "none", "rev-vdW-DF2": 1.22, "r²SCAN+rVV10": 1.35, "optB88-vdW": 1.19, "RPBE": 1.18}, {"member": "Si*, 24 in the cell, or 15.2 a nm²", "note": "Its own record lists doubts.", "rev-vdW-DF2": 0.94, "r²SCAN+rVV10": 1.14, "optB88-vdW": 0.86, "RPBE": 0.87}], "agreement": {"margin": 0.05, "all methods but RPBE": {"on_each_member's_sign": {"agree": 2, "disagree": 0}, "on_each_pair's_order": {"agree": 1, "disagree": 0}}, "all methods": {"on_each_member's_sign": {"agree": 2, "disagree": 0}, "on_each_pair's_order": {"agree": 1, "disagree": 0}}, "r²SCAN+rVV10 against rev-vdW-DF2": {"on_each_member's_sign": {"agree": 2, "disagree": 0}, "on_each_pair's_order": {"agree": 1, "disagree": 0}, "mean_difference": 0.165, "mean_absolute_difference_as_percent_of_the_mean_size": 15.3, "mean_absolute_difference_in_changes_between_members_as_percent_of_their_mean_size": 25.0}, "optB88-vdW against rev-vdW-DF2": {"on_each_member's_sign": {"agree": 2, "disagree": 0}, "on_each_pair's_order": {"agree": 1, "disagree": 0}, "mean_difference": -0.055, "mean_absolute_difference_as_percent_of_the_mean_size": 5.1, "mean_absolute_difference_in_changes_between_members_as_percent_of_their_mean_size": 17.9}, "RPBE against rev-vdW-DF2": {"on_each_member's_sign": {"agree": 2, "disagree": 0}, "on_each_pair's_order": {"agree": 1, "disagree": 0}, "mean_difference": -0.055, "mean_absolute_difference_as_percent_of_the_mean_size": 5.1, "mean_absolute_difference_in_changes_between_members_as_percent_of_their_mean_size": 10.7}}}]}